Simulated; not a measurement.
{"formula": "Rb2Y2SeS3", "space_group": "P3m1", "property": "Bader charges", "method": {"name": "r²SCAN+rVV10, with Bader's analysis of the density", "program": "our DFT code", "known_error": "In our tests on over 100 crystals, our DFT code's and VASP's mean charges of an element differed by 0.01 e in the median, and by about 0.3 e at most, in perchlorates, where our DFT code's match a calculation with all the electrons."}, "notes": ["A Bader charge is not an oxidation state: in a salt it's usually smaller, and in an alloy it also counts how the atoms share the space.", "Our own script averages the atoms' charges, and gives any maximum of the density on a bond between two like atoms of a non-metal or metalloid to those atoms.", "The remaining notes are on the crystal's structure and ground state.", "The gap in r²SCAN+rVV10 is typically 20 to 30% too narrow, by our tests."], "structure": {"cell": {"a": 4.078, "c": 15.388}, "sites": [["Rb", "1a", 0, 0, 0], ["Rb", "1b", "1/3", "2/3", 0.4923], ["Y", "1c", "2/3", "1/3", 0.246], ["Y", "1c", "2/3", "1/3", 0.7541], ["Se", "1a", 0, 0, 0.6489], ["S", "1a", 0, 0, 0.3411], ["S", "1b", "1/3", "2/3", 0.1507], ["S", "1b", "1/3", "2/3", 0.8486]], "relaxed_in": "r²SCAN+rVV10", "starting_structure": "a calculated one from the Open Quantum Materials Database"}, "values": {"mean_charges_e": {"Rb": 0.79, "Y": 2.02, "Se": -1.37, "S": -1.42}, "mean_basin_volumes_Å3": {"Rb": 27.5, "Y": 14.8, "Se": 36.6, "S": 33.4}}, "ground_state": {"method": "r²SCAN+rVV10", "program": "our DFT code", "energy_above_hull_meV_per_atom": 5, "magnetic_order": "none"}, "run_times": {"this_property": ["Our DFT code, r²SCAN+rVV10 single point with Bader charges (8 atoms, 225 k-points): 15 s on 4 vCPUs (AMD EPYC)."]}}